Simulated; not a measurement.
{"formula": "Mn2(SO4)3", "space_group": "P2_1/c", "property": "orbital make-up of the electronic states", "method": {"name": "r²SCAN+U (U = 1.7 eV on Mn), with Löwdin's projections of the states", "program": "our DFT code", "known_error": "In our tests on eleven compounds of Cr to Ni, VASP's U, which acts on other orbitals than our DFT code's, gave the d states 1 to 9 points more of the valence edge, in one made the lowest empty state another band's, and moved the d states' centre up by up to 0.4 eV and the anion's p down by up to 0.6 in the five where those were compared, while another choice of orbitals often changes a share by 10 to 60% of itself."}, "notes": ["Our DFT code projects the states on free atoms' orbitals, made orthogonal by Löwdin's method, and our own script averages over energy, so counts and shares are approximate.", "A shell's centre is the mean energy of the middle 80% of its filled states, over all its element's atoms, and its marks are the means around their 10% and 90% points. Its count includes its share of the bonds, so a formally empty shell has one too.", "What a shell has below the lowest energy that is counted, as in the 2s bands of N, O and F, is left out, so its count can be short.", "Energies are from the valence-band top, and states are counted down to −12 eV. A shell may have gaps between its marks, so its centre is a mean and needn't be a level. Weight in a distant band can pull a mark far out, and the centre too.", "The U lowers the filled states of the shell that it acts on and raises the empty ones, so these figures depend on its size.", "The shares of the highest filled and the lowest empty state are means over any states that are degenerate with them. Those within 0.3 eV can differ, since a flatter band nearby can outweigh that state.", "The rest of the states lies in shells that aren't named, such as most elements' outer s, or in no orbital, as between the atoms. Most metals' empty p shells aren't projected on, so their neighbours' counts and shares take in part of that weight.", "The remaining notes are on the crystal's structure and ground state.", "In our tests on oxides, the gap in r²SCAN with a U missed measured ones by 0.5 eV on average, and was about as often too wide as too narrow.", "r²SCAN+U can choose the wrong magnetic order, or give one to a crystal that really has none."], "caution": "The crystal's structure or ground state is in some doubt; see the notes after the results.", "values": {"filled_shells": {"Mn 3d": {"electrons_per_atom": 4.9, "centre_eV": -3.67, "lower_mark_eV": -6.8, "upper_mark_eV": -1.1}, "S 3p": {"electrons_per_atom": 1.2, "centre_eV": -6.83, "lower_mark_eV": -8.1, "upper_mark_eV": -3.4}, "O 2p": {"electrons_per_atom": 4.9, "centre_eV": -3.6, "lower_mark_eV": -7.9, "upper_mark_eV": -1.0}}, "shares_within_0.3_eV_of_the_valence_band_top_percent": {"O 2p": 69, "Mn 3d": 27, "the rest": 4}, "shares_within_0.3_eV_of_the_conduction_band_bottom_percent": {"Mn 3d": 55, "O 2p": 36, "S 3p": 1, "the rest": 8}, "shares_of_the_highest_filled_state_percent": {"O 2p": 67, "Mn 3d": 29, "the rest": 3}, "shares_of_the_lowest_empty_state_percent": {"Mn 3d": 57, "O 2p": 32, "S 3p": 2, "the rest": 9}, "other_spins_edge_below_the_valence_band_top_eV": 0.65, "other_spins_edge_above_the_conduction_band_bottom_eV": 2.3, "top_and_bottom_have_opposite_spins": false}, "structure": {"cell": {"a": 8.485, "b": 8.523, "c": 14.023, "beta": 125.84}, "sites": [["Mn", "4e", 0.1282, 0.0297, 0.3834], ["Mn", "4e", 0.3682, 0.0324, 0.117], ["S", "4e", 0.0608, 0.7439, 0.5084], ["S", "4e", 0.2357, 0.1247, 0.8473], ["S", "4e", 0.4815, 0.6225, 0.8598], ["O", "4e", 0.0281, 0.6412, 0.9179], ["O", "4e", 0.0518, 0.0323, 0.784], ["O", "4e", 0.0731, 0.6798, 0.1054], ["O", "4e", 0.098, 0.1325, 0.0548], ["O", "4e", 0.1921, 0.2042, 0.3252], ["O", "4e", 0.2513, 0.6673, 0.5527], ["O", "4e", 0.3129, 0.0766, 0.5495], ["O", "4e", 0.3408, 0.0946, 0.9742], ["O", "4e", 0.3552, 0.0828, 0.8085], ["O", "4e", 0.3667, 0.6252, 0.906], ["O", "4e", 0.3951, 0.5078, 0.7624], ["O", "4e", 0.4847, 0.723, 0.3112]], "relaxed_in": "r²SCAN+U (U = 1.7 eV on Mn)", "starting_structure": "a calculated one from the Materials Project"}, "ground_state": {"method": "r²SCAN+U", "program": "our DFT code", "energy_above_hull_meV_per_atom": 0, "magnetic_order": "ferromagnetic", "kind_of_order_is_decided_in_this_method": false}, "notes_on_the_results": {"notes": ["The remaining notes are on the crystal's structure and ground state.", "The magnetic order is undecided, since the lowest states are too close to rank with confidence.", "The gap depends on the order: in r²SCAN+U and on the same k-points, another state, with opposed spins and no net moment, has a gap that is 0.20 eV wider.", "The electrons with a U may settle in several states, and this is the lowest that a search found in this cell."]}, "run_times": {"this_property": ["Our DFT code, r²SCAN+U single point with density of states (68 atoms, 3×3×3 k-mesh, 245-point k-mesh for the density of states, spin-polarised): 9.5 min on 16 vCPUs (AMD EPYC)."]}}